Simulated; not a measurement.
{"property": "core-level binding energies and their shifts (XPS)", "surface": "α-cristobalite SiO₂(101) with 4.9 single silanols per nm²", "species": "What this step leaves on the surface.", "step": "Oxidant's insertion, on α-cristobalite SiO₂(101) with 4.9 single silanols per nm²: first SiH₃Me binds at O–H and loses H as H₂; and in this step O₃ enters the grafted atom's bond to H", "equation": "O–SiH₂Me* + O₃ → O–SiHMe(OOOH)*", "notation": "A star marks what is bound to the surface. The atoms before a grafted atom count the surface's hydrogens that its ligands have taken, and it may be bonded to more. Me is methyl.", "molecules": ["SiH₃Me, methylsilane", "O₃, ozone"], "structure_from": "r²SCAN+rVV10 in our DFT code relaxed it, after a search with a learned potential. In that functional the step's energy is -4.06 eV, where a negative one is downhill. That doesn't show that the step occurs, and the product may have lower forms.", "series": ["Core levels after a step on α-cristobalite SiO₂(101) with 4.9 single silanols per nm²: first a precursor of Si binds at O–H and loses H as H₂; and in this step O₃ enters the grafted atom's bond to H, changing the rest of the precursor", "Core levels after a step on α-cristobalite SiO₂(101) with 4.9 single silanols per nm²: first SiH₃Me binds at O–H and loses H as H₂; and in this step O₃ enters the grafted atom's bond to L, changing which ligand L reacts"], "slab": "The slab was cut from the bulk crystal, with two sheets of tetrahedra. Its lowest layers are held at the bulk's places, and their cut bonds are capped with H. Its top was annealed with the learned potential PET-MAD-S 1.6, and r²SCAN+rVV10 then chose among several forms. Here its cell has 67 O, 33 Si, 20 H and C in all, on 1.63 nm², which makes 0.61 of the added species per nm².", "definition": "A binding energy is the energy that takes one electron out of that atom's core shell, with the other electrons relaxed and the nuclei held, as in the main line of an X-ray photoelectron spectrum (XPS). It counts from the clean face's vacuum level, with the substrate's own lines held where they are on the clean face, as spectra are aligned in practice. A measured spectrum counts from the sample's Fermi level, and so lies several eV lower, so it's the distances between the lines here, the substrate's included, that compare with one. A shift is this line less the other, so that a positive one is a higher binding energy. Its initial-state part is the change in the depth of the shell's Kohn–Sham level without a hole, and its final-state part is the rest, which is negative where the hole is better screened. Satellites, multiplets and vibrations are left out.", "method": "Plane-wave PAW DFT in VASP 6.6.1, in r²SCAN, HSE06 and PBEsol, all on that one structure, with a cutoff of 450 eV, real-space projectors, Gaussian smearing of 0.05 eV, the Γ point, and the Coulomb kernel cut off across the vacuum. The PAW files are O, Si_GW, H and C. Each energy is the difference of two self-consistent total energies, with and without the hole (ΔSCF). The hole is spherical and has no spin, and the rest of the core is frozen. The runs have no spin. The electron leaves the slab. Our own classical correction turns the thin slab, with a hole in every cell, into a thick solid with one hole. It treats the hole as a charge in a layered dielectric (after Komsa and Pasquarello, Phys. Rev. Lett. 110, 095505, 2013), whose permittivity is the slab's own answer to a field in r²SCAN. With a hole the bands' fillings are held, with few or no empty bands, so VASP's warnings of too few bands and of their order are expected. The energy is minimised until a step gains under 3 meV, or for at most 16 steps (twice, if those still gain over 30), in PBEsol from the ground state's orbitals, and then in each other functional from the last one's. That aims at the state which grows out of the ground state, though where the hole pulls an empty level down, electrons can drift into it. Charges are Bader's, from critic2, and count the hole's own. They're only a rough guide to a shift, since a hole makes its atom's basin swell, and the border between two atoms of one element moves easily. So a species' gain of Bader electrons overstates what the hole draws from the slab, most of all where its atom is bonded to the surface. A bond here is a distance within about 0.4 Å of the sum of two covalent radii. For H that is 0.3 Å, so a line's fragment may be named without an H that bridges to the surface.", "scale": "The calculation gives only differences, so each functional is made to match one measured line of each element, which no shift depends on: Si 2p3/2 at 107.1 eV in SiH4 gas (our estimate from the 107.3 eV that Ozaki et al., 2016 give for Si 2p, which we take for the doublet's centre); O 1s at 539.9 eV in H2O gas (as given by Ozaki et al., 2016); C 1s at 290.84 eV in CH4 gas (as given by Wang and Chong, 2025).", "known_errors": "Our lab check was on OH, water and small molecules on oxides, half of them on TiO₂. r²SCAN missed 14 measured shifts between two lines of one element in one sample by 0.30 eV on average, or 11% of their mean size (HSE06 by 0.31 eV and PBEsol by 0.29 eV), and by 1.1 at most, and had the right sign in 14 of the 14 of 0.2 eV or more. It missed 4 distances between lines of unlike elements by 0.34 eV on average, or 0.16% (HSE06 by 0.26 eV and PBEsol by 0.53 eV), and by 0.5 at most. That met our own marks. It had no case like this one, with such a species on this sort of substrate, so these values' errors may be larger. On the molecules by which we chose the PAW files, r²SCAN's shifts differed on average from those of all-electron PySCF, whose whole core relaxes, by 0.18 eV for Si (7%; 6 molecules; 0.11 eV in the final-state part alone), 0.03 eV for O (2%; 8 molecules; 0.05 eV in the final-state part alone) and 0.05 eV for C (1%; 10 molecules; 0.03 eV in the final-state part alone). In tests on a few insulators and semiconductors, a line moved by 0.03 eV on average and 0.16 at most with the holes twice as far apart, at the same coverage (21 holes, in PBEsol); by 0.03 eV on average and 0.10 at most with a thicker slab (9 holes, in PBEsol); by 0.01 eV on average and 0.08 at most with a finer k-mesh (15 holes, in PBEsol); by 0.03 eV on average and 0.13 at most with a cutoff of 600 eV and exact projectors (9 holes, in r²SCAN). Between our thin slabs of one compound, the distance of the substrate's own lines from each other varies by up to about 0.4 eV (0.7 in SrTiO₃). No shift of a surface species from a free molecule was checked against measurements, and such a one also has the error of the face's vacuum level. The lines are for this coverage, and include the field of the species in the other cells. In three PBEsol tests outside metals, a quarter of the coverage moved a line by 0.14 to 0.37 eV, or 14 to 27% of the species' change to the vacuum level. A line also depends on its structure: bonds 0.02 Å shorter moved one molecule's Hf 4f by 0.22 eV.", "substrate": {"about": "Its own lines are of a hole on one atom near the clean slab's middle, which is only 4 Å under its outermost atoms, moved by their initial-state shifts to the mean of that element's atoms there.", "binding_energy_eV": {"Si 2p3/2": {"r²SCAN": 108.64, "HSE06": 108.69, "PBEsol": 108.4}, "O 1s": {"r²SCAN": 537.97, "HSE06": 537.95, "PBEsol": 537.94}}, "electronic_permittivity_in_the_slab's_middle_in_r²SCAN": 2.2, "change_of_the_vacuum_level_from_the_clean_face's_in_r²SCAN_eV": 0.15}, "lines": [{"line": "Si 2p3/2", "atom": "Si1", "which_is": "Si in CH5O3Si, bonded to H, O and C, and to O of the surface", "atoms_like_it_with_itself": 1, "bond_lengths_ang": {"H": [1.48], "O": [1.67], "C": [1.84], "surface O": [1.64]}, "height_over_the_clean_face's_outermost_heavy_atom_ang": 1.3, "binding_energy_eV": {"r²SCAN": 107.45, "HSE06": 107.51, "PBEsol": 107.31}, "shifts": [{"from": "the substrate's own line", "eV": {"r²SCAN": -1.19, "HSE06": -1.18, "PBEsol": -1.1}, "initial-state_part_in_r²SCAN_eV": -1.12, "final-state_part_in_r²SCAN_eV": -0.07}, {"from": "free SiH3Me's Si bonded to 3 H and C", "eV": {"r²SCAN": 0.8, "HSE06": 0.86, "PBEsol": 0.65}, "initial-state_part_in_r²SCAN_eV": 1.46, "final-state_part_in_r²SCAN_eV": -0.66}], "in_r²SCAN": {"bader_charge_without_and_with_the_hole_e": [2.95, 2.56], "species'_gain_of_bader_electrons_with_the_hole": 0.21, "correction_for_the_hole's_images_already_included_eV": 2.2}}, {"line": "O 1s", "atom": "O2", "which_is": "O in CH5O3Si, bonded to H and O", "atoms_like_it_with_itself": 1, "bond_lengths_ang": {"H": [0.98], "O": [1.42]}, "hydrogen_bonds": ["accepted from O, 1.87 Å from the H", "donated to O, 1.85 Å from the H"], "height_over_the_clean_face's_outermost_heavy_atom_ang": 1.4, "doubt": "Its energy was slow to settle, probably as electrons drifted into a level that the hole pulls down. So every functional's value may include some or all of that transfer, and a measured line may be split, or lie higher. ", "binding_energy_eV": {"r²SCAN": 539.44, "HSE06": 539.55, "PBEsol": 539.4}, "shifts": [{"from": "the substrate's own line", "eV": {"r²SCAN": 1.47, "HSE06": 1.6, "PBEsol": 1.45}, "initial-state_part_in_r²SCAN_eV": 1.55, "final-state_part_in_r²SCAN_eV": -0.08}, {"from": "free O3's O bonded to O", "eV": {"r²SCAN": -2.31, "HSE06": -2.21, "PBEsol": -2.38}, "initial-state_part_in_r²SCAN_eV": -1.04, "final-state_part_in_r²SCAN_eV": -1.27}], "in_r²SCAN": {"bader_charge_without_and_with_the_hole_e": [-0.63, -0.39], "species'_gain_of_bader_electrons_with_the_hole": 0.11, "correction_for_the_hole's_images_already_included_eV": 2.21}}, {"line": "C 1s", "atom": "C3", "which_is": "C in CH5O3Si, bonded to 3 H and Si", "atoms_like_it_with_itself": 1, "bond_lengths_ang": {"H": [1.09, 1.09, 1.09], "Si": [1.84]}, "height_over_the_clean_face's_outermost_heavy_atom_ang": 1.4, "binding_energy_eV": {"r²SCAN": 289.89, "HSE06": 289.93, "PBEsol": 289.91}, "shifts": [{"from": "free SiH3Me's C bonded to 3 H and Si", "eV": {"r²SCAN": -0.53, "HSE06": -0.5, "PBEsol": -0.59}, "initial-state_part_in_r²SCAN_eV": 0.24, "final-state_part_in_r²SCAN_eV": -0.77}], "in_r²SCAN": {"bader_charge_without_and_with_the_hole_e": [-0.83, -1.41], "species'_gain_of_bader_electrons_with_the_hole": 0.08, "correction_for_the_hole's_images_already_included_eV": 2.21}}, {"line": "O 1s", "atom": "O4", "which_is": "O in CH5O3Si, bonded to O and Si", "atoms_like_it_with_itself": 1, "bond_lengths_ang": {"O": [1.46], "Si": [1.67]}, "height_over_the_clean_face's_outermost_heavy_atom_ang": 2.1, "binding_energy_eV": {"r²SCAN": 538.6, "HSE06": 538.71, "PBEsol": 538.59}, "shifts": [{"from": "the substrate's own line", "eV": {"r²SCAN": 0.62, "HSE06": 0.76, "PBEsol": 0.65}, "initial-state_part_in_r²SCAN_eV": 0.96, "final-state_part_in_r²SCAN_eV": -0.34}, {"from": "free O3's O bonded to O", "eV": {"r²SCAN": -3.15, "HSE06": -3.04, "PBEsol": -3.19}, "initial-state_part_in_r²SCAN_eV": -1.62, "final-state_part_in_r²SCAN_eV": -1.53}], "in_r²SCAN": {"bader_charge_without_and_with_the_hole_e": [-0.81, -0.45], "species'_gain_of_bader_electrons_with_the_hole": 0.1, "correction_for_the_hole's_images_already_included_eV": 2.24}}, {"line": "O 1s", "atom": "O5", "which_is": "O in CH5O3Si, bonded to 2 O", "atoms_like_it_with_itself": 1, "bond_lengths_ang": {"O": [1.42, 1.46]}, "height_over_the_clean_face's_outermost_heavy_atom_ang": 2.4, "doubt": "Its energy was slow to settle, probably as electrons drifted into a level that the hole pulls down. So every functional's value may include some or all of that transfer, and a measured line may be split, or lie higher. ", "binding_energy_eV": {"r²SCAN": 540.81, "HSE06": 540.95, "PBEsol": 540.82}, "shifts": [{"from": "the substrate's own line", "eV": {"r²SCAN": 2.84, "HSE06": 3.0, "PBEsol": 2.88}, "initial-state_part_in_r²SCAN_eV": 3.02, "final-state_part_in_r²SCAN_eV": -0.18}, {"from": "free O3's O bonded to 2 O", "eV": {"r²SCAN": -6.48, "HSE06": -6.57, "PBEsol": -6.43}, "initial-state_part_in_r²SCAN_eV": -4.58, "final-state_part_in_r²SCAN_eV": -1.9}], "in_r²SCAN": {"bader_charge_without_and_with_the_hole_e": [-0.04, 0.05], "species'_gain_of_bader_electrons_with_the_hole": 0.1, "correction_for_the_hole's_images_already_included_eV": 2.23}}, {"line": "O 1s", "atom": "O6", "which_is": "surface O bonded to Si, and to Si of the species", "atoms_like_it_with_itself": 1, "bond_lengths_ang": {"Si": [1.61], "species Si": [1.64]}, "height_over_the_clean_face's_outermost_heavy_atom_ang": -0.3, "binding_energy_eV": {"r²SCAN": 537.86, "HSE06": 537.82, "PBEsol": 537.83}, "shifts": [{"from": "the substrate's own line", "eV": {"r²SCAN": -0.11, "HSE06": -0.13, "PBEsol": -0.11}, "initial-state_part_in_r²SCAN_eV": -0.06, "final-state_part_in_r²SCAN_eV": -0.05}], "in_r²SCAN": {"bader_charge_without_and_with_the_hole_e": [-1.64, -0.92], "correction_for_the_hole's_images_already_included_eV": 2.07}}], "agreement_of_the_functionals": {"shifts_whose_sign_they_agree_on": 10, "shifts_whose_sign_they_disagree_on": 0, "their_mean_span": "0.13 eV, or 7% of the shifts' mean size"}, "clean_face's_top_atoms'_binding_energies_in_r²SCAN_eV": ["O bonded to H and Si, 0.3 Å deep: 538.52", "Si bonded to 4 O, 1.4 Å deep: 108.74", "O bonded to 2 Si, 1.3 Å deep: 538.13", "Si bonded to 4 O, 1.8 Å deep: 108.64", "O bonded to 2 Si, 1.9 Å deep: 538.04", "Si bonded to 4 O, 2.3 Å deep: 108.73", "O bonded to 2 Si, 2.9 Å deep: 537.98", "Si bonded to 4 O, 2.9 Å deep: 108.63"], "structure": {"about": "In Å, with z along the outward normal. The atoms with lines are numbered, and the rest of the species and the slab's nearest atoms follow.", "cell_ang": [[12.857, 0.0, 0.0], [-2.052, 12.692, 0.0], [0.0, 0.0, 21.0]], "atoms": ["Si1 0.00 0.00 0.00", "O2 2.18 2.41 0.07", "C3 -1.81 -0.32 0.13", "O4 0.21 1.45 0.82", "O5 1.62 1.65 1.13", "O6 0.48 0.21 -1.55", "H 2.68 1.73 -0.43", "H 0.87 -1.03 0.61", "H -2.39 0.51 -0.28", "H -2.09 -1.22 -0.42", "H -2.10 -0.45 1.17", "Si 0.38 -0.36 -3.05", "O 3.98 0.67 -1.23", "H 0.77 3.35 -0.73", "H 3.99 -0.29 -1.15", "O 0.95 0.76 -4.07", "O 1.25 -1.71 -3.18", "O -1.14 -0.78 -3.44", "O 2.96 2.21 -3.06", "O -3.64 -0.91 -2.63", "Si 4.26 1.33 -2.70", "O 0.12 3.88 -1.22", "O -2.45 1.42 -3.19", "H -2.08 3.47 -1.26", "O -2.99 3.46 -1.58", "Si -2.61 -0.13 -3.59", "Si 1.74 2.17 -4.13", "O -5.24 -2.63 -1.28"]}, "run_times": ["the ground state of a slab in VASP, in PBEsol and then r²SCAN and then HSE06, with its answer to a field (121 atoms): 779 s on 16 vCPUs (Intel Xeon).", "a core hole of a slab in VASP, in PBEsol and then r²SCAN and then HSE06, 6 runs (121 atoms): 643 to 1,247 s each on 16 vCPUs (Intel Xeon)."]}